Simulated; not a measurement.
{"material": "amorphous SiO₂/largely crystalline HfO₂ with an oxide layer of 75% Ce and 25% Eu", "family": "dipole layers between amorphous silica and largely crystalline hafnia", "design": {"dopant": "Eu", "codopant": "Ce", "share": 75}, "added_cations_1e14_per_cm2": {"Ce": 5.44, "Eu": 1.81}, "method": "Learned potentials made this structure. NEP89 quenched the two films, and PET-MAD relaxed them, and then, with every mass set to 25 u, melted the middle of the stack at 5000 K, held it at 3200 K for 4.5 ps, cooled it to 1400 K in 9 ps and then to 100 K, and relaxed it. r²SCAN in VASP at 420 eV (PAW, Γ point, dipole correction) then relaxed it for up to 12 steps, towards 0.12 eV/Å. Atoms tagged 0 stayed where the potentials put them, and those tagged 2 moved as one body. A threshold shift is the vacuum step of a blank, which is the same stack with a layer of HfO₂, less this stack's. The learned potential is poor for open 4f shells, so it melted Y in place of Eu, and only the DFT relaxation tells the two apart. There Eu is trivalent, with its 4f electrons held in the core, so their levels are left out of the gap. Our DFT code has no PAW file of Eu, Gd or Yb with 4f in the core, so VASP calculated these cells. The undoped ones are our DFT code's.", "check_against_measurements": {"summary": "This method missed its check against measured shifts twice. At first, against the stack with no layer, only three of La, Al, Y, Mg and Sc had the right sign, where four were asked. The blank was brought in after that, and Ti, Ta, Sr and three lanthanides were tried, the last with Y standing in for them in the melt. Differences between layers were then 0.32 V off (root mean square), where 0.25 was allowed and predicting no change gives 0.44. Against the blank, ten of the 11 shifts were too negative, and two of the three measured as positive weren't reproduced. The most negative shift was about twice the largest reported for it, and for the four new elements with negative measured shifts, differences were no better than predicting none. So the check supports a large change's direction, and not its size. Most measured doses are unknown, and two values are inferred from abstracts. The other elements, and the gap, thickness and energy, are unchecked.", "properties": {"threshold shift": {"bar": "missed, with differences between layers 0.32 V off, where 0.25 was allowed and predicting no change gives 0.44, and two of three measured positive shifts not reproduced", "least_change_taken_as_resolved": "0.75 V"}}}, "limits": "There is no silicon channel, gate metal or fixed charge, and the layer was put at the interface by hand. The potentials have no explicit long-range electrostatics. PET-MAD's energies favour large dipoles more than r²SCAN's do, so it probably exaggerates differences between layers. The slab's free faces can set its gap. The melt's height is fixed by an assumed volume for each oxide, which the added thickness mostly repeats.", "zero_of_the_shifts": "The blank only adds HfO₂ to HfO₂, which should shift nothing, yet its vacuum step lies 0.26 ± 0.05 V from that of the stack with no layer, for an unknown cause. So the zero of these shifts is unsure by about that much, and those from the blank were mostly more negative than the measured ones.", "cells": 123, "threshold_shift_V": {"mean": -0.483, "standard_error": 0.062}, "added_thickness_angstrom": {"mean": 2.936, "standard_error": 0.023}, "slab_gap_r2SCAN_plus_HSE06_opening_eV": {"mean": 2.636, "standard_error": 0.036}, "energy_per_cation_from_crystalline_oxide_eV": {"mean": 0.378, "standard_error": 0.035}, "single_cells_shifts_V": [-0.4, 0.09, -0.63, -1.37, -1.31, 0.58, 1.05, -1.56, -0.4, -0.95, -0.67, -0.45, -1.79, -0.84, -0.61, -1.2, -0.87, 0.41, -0.09, -1.31, 0.13, 0.07, -0.9, -0.23, -1.97, -0.48, 0.38, -0.06, -0.42, -1.05, -1.03, -0.58, -0.71, 0.19, -0.0, 0.03, -0.58, -0.41, 0.83, -0.45, -0.3, -0.6, 0.05, 0.47, 0.2, -0.57, 0.44, 0.21, -1.31, 0.12, -0.56, -0.7, -1.23, -1.2, -0.6, 0.55, -1.01, -0.76, -0.07, 0.04, -0.8, -0.64, 0.13, 0.26, -0.42, -0.6, -1.13, 0.73, 1.91, 0.17, -0.38, -0.68, -1.12, -1.24, -0.68, -0.03, -1.69, -1.75, -1.12, -1.21, -1.43, -0.26, -0.64, -1.58, -0.16, -0.72, 0.03, -0.59, 0.94, -0.18, -0.59, -0.62, 0.32, -0.4, -2.26, -0.64, -0.44, -0.16, -0.85, 0.43, -0.57, -1.31, 0.28, -0.49, -0.6, -0.78, 0.27, -1.22, -0.18, -1.26, -0.96, -1.82, -0.84, -1.15, -0.34, 0.2, -0.06, 0.58, -0.73, -1.27, -0.37, 0.29, -0.63], "report": "Means over 123 cells, each ± its standard error. Learned potentials melted, quenched and relaxed them, and r²SCAN relaxed their middles further.\nLeft out: 5 because the gap was under 0.2 eV.\nThreshold shift from the blank: −0.48 ± 0.06 V. Single cells scatter by 0.69 V, with quartiles of −0.93, −0.57 and +0.03 V.\nThat is a dipole of −0.18 ± 0.02 D for each added cation, counted positive where the hafnia's side is positive.\nFrom the stack with no layer, the shift would be −0.20 ± 0.06 V. The check against measurements didn't settle which zero is better.\nFormal ionic charges on the same atoms, with no electronic screening, would give −2.43 ± 0.37 V from the blank.\nNo measured shift was compared for Ce.\nNo measured shift was compared for Eu.\nCe: effective coordination number 4.9, with Ce–O bonds of 2.22 Å. Of its oxygens, 40% also bind Si and 55% Hf. Its depths have a standard deviation of 2.3 Å.\nEu: effective coordination number 5.4, with Eu–O bonds of 2.31 Å. Of its oxygens, 44% also bind Si and 52% Hf. Its depths have a standard deviation of 2.1 Å.\nAgainst the stack with no layer, Si–O–Si bridges change by −3.2 ± 0.2 a cell, and oxygens on just one Si by +6.7 ± 0.4. Against the blank, whose HfO₂ itself opens about two bridges, they change by −1.2 ± 0.2 and +2.6 ± 0.4.\nThickness added to the stack with no layer: +2.94 ± 0.02 Å. The melt was held 2.95 Å taller, by an assumed 40.6 Å³ for each added cation with its oxygen, so this thickness mostly repeats an input.\nGap of the whole slab: 2.64 ± 0.04 eV, against 5.11 in the blank. It is r²SCAN's mean of 1.19 eV, plus the 1.45 eV that HSE06 adds in 4 of the cells.\nIn r²SCAN the highest filled state lies 91% on O, with 41% in the two unmelted outer layers. In r²SCAN the lowest empty state lies 99% on Ce, with 0% in the two unmelted outer layers. A state's shares are of its weight inside VASP's PAW spheres, and another division would give other shares.\nEnergy to take in a cation from CeO₂ (space group 225, relaxed in r²SCAN in VASP) and Eu₂O₃ (space group 206, relaxed in r²SCAN in VASP): +0.38 ± 0.03 eV. It includes what the fast quench leaves in the glass.\nThe learned potential is poor for open 4f shells, so it melted Y in place of Eu, and only the DFT relaxation tells the two apart. The undoped ones are our DFT code's.\nr²SCAN's root mean square force on the melted atoms was 0.34 eV/Å before it relaxed them. The largest force left in a cell has a median of 0.22 eV/Å, and is at most 2.85.", "run_times": ["melt and quench of 2 cells with the learned potential PET-MAD, 64 runs (167 atoms): 2,068 to 5,262 s each on 4 vCPUs (AMD EPYC, Intel Xeon).", "r²SCAN relaxation in VASP, 128 runs (167 atoms): 1,281 to 13,931 s each on 16 vCPUs (AMD EPYC, Intel Xeon).", "HSE06 single point in VASP, 4 runs (167 atoms): 1,666 to 3,541 s each on 16 vCPUs (AMD EPYC, Intel Xeon)."]}